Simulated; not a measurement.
{"formula": "SbOF", "space_group": "Pnma", "property": "band gap", "method": {"name": "HSE06, without phonons or spin–orbit coupling, but for the values that name the coupling", "program": "dft", "known_error": "In our tests on crystals other than halides to which it gave 4 to 6 eV, HSE06 missed 14 measured band gaps by 0.4 eV on average, nearly always too narrow, and 28 edges of absorption by as much, either way."}, "notes": ["The change that spin–orbit coupling makes to the gap is from HSE06 made self-consistent with it.", "The remaining notes are on the crystal's structure and ground state.", "A crystal with this formula and space group has been made, but this one began from another, predicted structure, and needn't have the same arrangement of atoms."], "values": {"band_gap_eV": 4.07, "gap_type": "direct", "valence_top_at": "Γ", "conduction_bottom_at": "Γ", "least_direct_gap_eV": 4.07, "band_gap_with_spin_orbit_eV": 4.01, "least_direct_gap_with_spin_orbit_eV": 4.01}, "structure": {"cell": {"a": 12.062, "b": 3.518, "c": 4.068}, "sites": [["Sb", "4c", 0.1474, 0.25, 0.2116], ["O", "4c", 0.251, 0.25, 0.595], ["F", "4c", 0.4125, 0.25, 1.0154]], "relaxed_in": "r²SCAN+rVV10", "starting_structure": "a calculated one from the Materials Project"}, "ground_state": {"method": "r²SCAN+rVV10", "program": "dft", "energy_above_hull_meV_per_atom": 57, "band_gap_eV": 3.33, "band_gap_with_spin_orbit_eV": 3.27, "magnetic_order": "none"}, "notes_on_the_results": {"notes": ["The remaining notes are on the crystal's structure and ground state.", "The crystal lies 57 meV per atom above another structure of this formula, a measured one (COD 1528321) in space group Pnma too, whose strongest bonds, judged by their lengths, form chains."]}, "run_times": {"this_property": ["HSE06 single point with band energies (12 atoms, 36 k-points, bands at 3 k-points): 10 s on 16 vCPUs (AMD EPYC).", "HSE06 single point (12 atoms, 18 k-points): 8 s on 16 vCPUs (AMD EPYC).", "HSE06+SOC single point (12 atoms, 18 k-points): 34 s on 16 vCPUs (AMD EPYC).", "Together these used 14 vCPU-minutes."]}}